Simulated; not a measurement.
{"formula": "C14H8CuN4S2", "space_group": "C2/c", "property": "Bader charges", "method": {"name": "r²SCAN+rVV10, with Bader's analysis of the density", "program": "our DFT code", "known_error": "In our tests on over 100 crystals, our DFT code's and VASP's mean charges of an element differed by 0.01 e in the median, and by about 0.3 e at most, in perchlorates, where our DFT code's match a calculation with all the electrons."}, "notes": ["Sites are numbered by element in the order of the structure's list, and are given only where an element's atoms differ by 0.05 e or more.", "A Bader charge is not an oxidation state: in a salt it's usually smaller, and in an alloy it also counts how the atoms share the space.", "Our own script averages the atoms' charges, and gives any maximum of the density on a bond between two like atoms of a non-metal or metalloid to those atoms.", "The remaining notes are on the crystal's structure and ground state.", "Without a U, the gap in r²SCAN+rVV10 of a compound with moments on an open d shell can be several times too narrow.", "r²SCAN+rVV10 can choose the wrong magnetic order, or give one to a crystal that really has none."], "caution": "The crystal's structure or ground state is in some doubt; see the notes after the results.", "values": {"mean_charges_e": {"Cu": 1.18, "C": 0.22, "N": -1.36, "H": 0.1, "S": 0.19}, "charges_of_unlike_sites_e": {"C1": -0.03, "C2": 0.52, "C3": 0.01, "C4": 0.52, "C5": 0.57, "C6": -0.02, "C7": 0.0, "N1": -1.42, "N2": -1.31}, "mean_basin_volumes_Å3": {"Cu": 10.2, "C": 10.4, "N": 15.4, "H": 6.5, "S": 28.6}}, "structure": {"cell": {"a": 13.814, "b": 10.087, "c": 10.305, "beta": 113.07}, "sites": [["Cu", "4e", 0, 0.1167, 0.25], ["C", "8f", 0.0363, 0.3698, 0.7206], ["C", "8f", 0.0375, 0.388, 0.2186], ["C", "8f", 0.0752, 0.4911, 0.6881], ["C", "8f", 0.1118, 0.0639, 0.6129], ["C", "8f", 0.1393, 0.2648, 0.1318], ["C", "8f", 0.1489, 0.5021, 0.1253], ["C", "8f", 0.1805, 0.38, 0.0974], ["N", "8f", 0.0705, 0.0141, 0.6808], ["N", "8f", 0.0693, 0.2685, 0.1904], ["H", "8f", 0.0653, 0.2771, 0.6966], ["H", "8f", 0.1629, 0.1672, 0.1113], ["H", "8f", 0.1796, 0.4071, 0.5995], ["H", "8f", 0.2382, 0.3726, 0.0506], ["S", "8f", 0.1714, 0.135, 0.524]], "relaxed_in": "r²SCAN+rVV10", "starting_structure": "a measured one from the Crystallography Open Database"}, "ground_state": {"method": "r²SCAN+rVV10", "program": "our DFT code", "energy_above_hull_meV_per_atom": 228, "magnetic_order": "ferromagnetic", "kind_of_order_is_decided_in_this_method": false}, "notes_on_the_results": {"notes": ["The remaining notes are on the crystal's structure and ground state.", "The magnetic order is undecided, since the lowest states are too close to rank with confidence.", "The gap depends on the order: in r²SCAN+rVV10 and on the same k-points, another state, with opposed spins and no net moment, has a gap that is 0.06 eV wider."]}, "run_times": {"this_property": ["Our DFT code, r²SCAN+rVV10 single point with Bader charges (58 atoms, 60 k-points, spin-polarised): 99 s on 16 vCPUs (Intel Xeon)."]}}